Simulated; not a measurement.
{"formula": "Sr7H12Cl2", "space_group": "P-6", "property": "shifts of the vibrations at Γ with pressure", "method": {"name": "harmonic modes at Γ, from force constants by perturbation theory in r²SCAN, in cells with 2% less and more volume, with the shape and atoms relaxed", "program": "The DFT code, with our own scripts for the modes and their slopes", "known_error": "In our tests on 14 insulators without moments, half of 62 measured slopes, all under 10 cm⁻¹ per GPa, were met within 0.4, and nine in ten within 1.1."}, "notes": ["A Grüneisen parameter is −d ln ν/d ln V, and a slope is that times the frequency over the bulk modulus, both at zero pressure and 0 K.", "In our tests, two codes' Grüneisen parameters differed by up to 0.15 for lines above 170 cm⁻¹, and mostly by up to 0.4 for those from 90 to 150, and none under 90 was compared. For a line near 90 cm⁻¹ that pressure softens fast, they were −5.9 and −4.4.", "Polar modes are taken at their transverse frequencies.", "The remaining notes are on the crystal's structure and ground state.", "The gap in r²SCAN is typically 20 to 30% too narrow, by our tests."], "structure": {"cell": {"a": 9.962, "c": 3.933}, "sites": [["Sr", "1a", 0, 0, 0], ["Sr", "3j", 0.4123, 0.1077, 0], ["Sr", "3k", 0.1172, 0.7174, 0.5], ["H", "3j", 0.1188, 0.2766, 0], ["H", "3j", 0.4248, 0.3652, 0], ["H", "3k", 0.0489, 0.4396, 0.5], ["H", "3k", 0.2161, 0.113, 0.5], ["Cl", "1c", "1/3", "2/3", 0], ["Cl", "1f", "2/3", "1/3", 0.5]], "relaxed_in": "r²SCAN", "starting_structure": "a calculated one from the Materials Project"}, "values": {"highest_mode_slope_cm-1_per_GPa": 23.3, "highest_mode_gruneisen_parameter": 0.87, "least_gruneisen_parameter_of_modes_from_50_cm-1": 0.7, "modes": [{"frequency_cm-1": 73, "symmetry": "A″", "allowed_in": "infrared", "gruneisen_parameter": 1.6, "slope_cm-1_per_GPa": 2.9, "kinetic_energy_and_motion": "Sr 97%"}, {"frequency_cm-1": 85, "symmetry": "E″", "allowed_in": "Raman", "gruneisen_parameter": 1.7, "slope_cm-1_per_GPa": 3.6, "kinetic_energy_and_motion": "Sr 99%"}, {"frequency_cm-1": 88, "symmetry": "A′", "allowed_in": "Raman", "gruneisen_parameter": 0.7, "slope_cm-1_per_GPa": 1.6, "kinetic_energy_and_motion": "Sr 99%"}, {"frequency_cm-1": 95, "symmetry": "E′", "allowed_in": "Raman and infrared", "gruneisen_parameter": 1.0, "slope_cm-1_per_GPa": 2.4, "kinetic_energy_and_motion": "Sr 94%"}, {"frequency_cm-1": 100, "symmetry": "E″", "allowed_in": "Raman", "gruneisen_parameter": 1.3, "slope_cm-1_per_GPa": 3.1, "kinetic_energy_and_motion": "Sr 99%"}, {"frequency_cm-1": 105, "symmetry": "A′", "allowed_in": "Raman", "gruneisen_parameter": 0.9, "slope_cm-1_per_GPa": 2.4, "kinetic_energy_and_motion": "Sr 99%"}, {"frequency_cm-1": 107, "symmetry": "A″", "allowed_in": "infrared", "gruneisen_parameter": 1.2, "slope_cm-1_per_GPa": 3.3, "kinetic_energy_and_motion": "Sr 83%, Cl 17%"}, {"frequency_cm-1": 109, "symmetry": "E′", "allowed_in": "Raman and infrared", "gruneisen_parameter": 0.9, "slope_cm-1_per_GPa": 2.3, "kinetic_energy_and_motion": "Sr 84%, Cl 16%"}, {"frequency_cm-1": 133, "symmetry": "E′", "allowed_in": "Raman and infrared", "gruneisen_parameter": 1.8, "slope_cm-1_per_GPa": 6.0, "kinetic_energy_and_motion": "Sr 64%, Cl 36%"}, {"frequency_cm-1": 140, "symmetry": "A″", "allowed_in": "infrared", "gruneisen_parameter": 2.6, "slope_cm-1_per_GPa": 9.1, "kinetic_energy_and_motion": "Cl 83%, Sr 17%"}, {"frequency_cm-1": 140, "symmetry": "E′", "allowed_in": "Raman and infrared", "gruneisen_parameter": 1.7, "slope_cm-1_per_GPa": 5.7, "kinetic_energy_and_motion": "Cl 73%, Sr 27%"}, {"frequency_cm-1": 150, "symmetry": "A′", "allowed_in": "Raman", "gruneisen_parameter": 1.3, "slope_cm-1_per_GPa": 4.8, "kinetic_energy_and_motion": "Sr 100%"}, {"frequency_cm-1": 153, "symmetry": "A″", "allowed_in": "infrared", "gruneisen_parameter": 2.3, "slope_cm-1_per_GPa": 8.8, "kinetic_energy_and_motion": "Cl 86%"}, {"frequency_cm-1": 155, "symmetry": "E′", "allowed_in": "Raman and infrared", "gruneisen_parameter": 1.5, "slope_cm-1_per_GPa": 5.6, "kinetic_energy_and_motion": "Sr 82%, Cl 17%"}, {"frequency_cm-1": 160, "symmetry": "A′", "allowed_in": "Raman", "gruneisen_parameter": 1.2, "slope_cm-1_per_GPa": 4.9, "kinetic_energy_and_motion": "Sr 99%"}, {"frequency_cm-1": 171, "symmetry": "E′", "allowed_in": "Raman and infrared", "gruneisen_parameter": 1.34, "slope_cm-1_per_GPa": 5.6, "kinetic_energy_and_motion": "Sr 57%, Cl 43%"}, {"frequency_cm-1": 563, "symmetry": "E′", "allowed_in": "Raman and infrared", "gruneisen_parameter": 1.94, "slope_cm-1_per_GPa": 27.0, "kinetic_energy_and_motion": "H 99%; stretches Sr–H"}, {"frequency_cm-1": 589, "symmetry": "A″", "allowed_in": "infrared", "gruneisen_parameter": 2.05, "slope_cm-1_per_GPa": 29.8, "kinetic_energy_and_motion": "H 99%; stretches Sr–H"}, {"frequency_cm-1": 611, "symmetry": "E″", "allowed_in": "Raman", "gruneisen_parameter": 1.86, "slope_cm-1_per_GPa": 28.0, "kinetic_energy_and_motion": "H 100%; stretches Sr–H"}, {"frequency_cm-1": 668, "symmetry": "A′", "allowed_in": "Raman", "gruneisen_parameter": 1.19, "slope_cm-1_per_GPa": 19.5, "kinetic_energy_and_motion": "H 100%; stretches Sr–H"}, {"frequency_cm-1": 706, "symmetry": "A′", "allowed_in": "Raman", "gruneisen_parameter": 1.32, "slope_cm-1_per_GPa": 22.9, "kinetic_energy_and_motion": "H 99%; stretches Sr–H"}, {"frequency_cm-1": 717, "symmetry": "E′", "allowed_in": "Raman and infrared", "gruneisen_parameter": 1.06, "slope_cm-1_per_GPa": 18.8, "kinetic_energy_and_motion": "H 99%; stretches Sr–H"}, {"frequency_cm-1": 755, "symmetry": "E″", "allowed_in": "Raman", "gruneisen_parameter": 1.14, "slope_cm-1_per_GPa": 21.2, "kinetic_energy_and_motion": "H 100%; stretches Sr–H"}, {"frequency_cm-1": 764, "symmetry": "A′", "allowed_in": "Raman", "gruneisen_parameter": 1.14, "slope_cm-1_per_GPa": 21.5, "kinetic_energy_and_motion": "H 100%; stretches Sr–H"}, {"frequency_cm-1": 765, "symmetry": "A″", "allowed_in": "infrared", "gruneisen_parameter": 1.1, "slope_cm-1_per_GPa": 20.7, "kinetic_energy_and_motion": "H 99%; stretches Sr–H"}, {"frequency_cm-1": 799, "symmetry": "E′", "allowed_in": "Raman and infrared", "gruneisen_parameter": 1.21, "slope_cm-1_per_GPa": 23.9, "kinetic_energy_and_motion": "H 99%; stretches Sr–H"}, {"frequency_cm-1": 833, "symmetry": "E′", "allowed_in": "Raman and infrared", "gruneisen_parameter": 1.02, "slope_cm-1_per_GPa": 20.8, "kinetic_energy_and_motion": "H 100%; stretches Sr–H"}, {"frequency_cm-1": 835, "symmetry": "A′", "allowed_in": "Raman", "gruneisen_parameter": 1.13, "slope_cm-1_per_GPa": 23.3, "kinetic_energy_and_motion": "H 100%; stretches Sr–H"}, {"frequency_cm-1": 857, "symmetry": "E″", "allowed_in": "Raman", "gruneisen_parameter": 1.04, "slope_cm-1_per_GPa": 21.9, "kinetic_energy_and_motion": "H 100%; stretches Sr–H"}, {"frequency_cm-1": 863, "symmetry": "A″", "allowed_in": "infrared", "gruneisen_parameter": 1.03, "slope_cm-1_per_GPa": 21.9, "kinetic_energy_and_motion": "H 100%; stretches Sr–H"}, {"frequency_cm-1": 875, "symmetry": "A′", "allowed_in": "Raman", "gruneisen_parameter": 0.87, "slope_cm-1_per_GPa": 18.7, "kinetic_energy_and_motion": "H 100%; stretches Sr–H"}, {"frequency_cm-1": 897, "symmetry": "E′", "allowed_in": "Raman and infrared", "gruneisen_parameter": 0.93, "slope_cm-1_per_GPa": 20.4, "kinetic_energy_and_motion": "H 100%; stretches Sr–H"}, {"frequency_cm-1": 910, "symmetry": "A″", "allowed_in": "infrared", "gruneisen_parameter": 0.82, "slope_cm-1_per_GPa": 18.3, "kinetic_energy_and_motion": "H 100%; stretches Sr–H"}, {"frequency_cm-1": 919, "symmetry": "E″", "allowed_in": "Raman", "gruneisen_parameter": 0.84, "slope_cm-1_per_GPa": 18.9, "kinetic_energy_and_motion": "H 100%; stretches Sr–H"}, {"frequency_cm-1": 922, "symmetry": "A′", "allowed_in": "Raman", "gruneisen_parameter": 0.96, "slope_cm-1_per_GPa": 21.8, "kinetic_energy_and_motion": "H 100%; stretches Sr–H"}, {"frequency_cm-1": 930, "symmetry": "E′", "allowed_in": "Raman and infrared", "gruneisen_parameter": 0.87, "slope_cm-1_per_GPa": 19.9, "kinetic_energy_and_motion": "H 100%; stretches Sr–H"}, {"frequency_cm-1": 974, "symmetry": "E′", "allowed_in": "Raman and infrared", "gruneisen_parameter": 0.89, "slope_cm-1_per_GPa": 21.4, "kinetic_energy_and_motion": "H 100%; stretches Sr–H"}, {"frequency_cm-1": 1014, "symmetry": "A′", "allowed_in": "Raman", "gruneisen_parameter": 0.71, "slope_cm-1_per_GPa": 17.8, "kinetic_energy_and_motion": "H 100%; stretches Sr–H"}, {"frequency_cm-1": 1037, "symmetry": "E′", "allowed_in": "Raman and infrared", "gruneisen_parameter": 0.89, "slope_cm-1_per_GPa": 22.6, "kinetic_energy_and_motion": "H 100%; stretches Sr–H"}, {"frequency_cm-1": 1084, "symmetry": "A′", "allowed_in": "Raman", "gruneisen_parameter": 0.87, "slope_cm-1_per_GPa": 23.3, "kinetic_energy_and_motion": "H 100%; stretches Sr–H"}], "bulk_modulus_GPa": 41, "percent_change_of_axes_for_1_percent_of_volume": {"a": 0.34, "c": 0.32}}, "ground_state": {"method": "r²SCAN", "program": "dft", "energy_above_hull_meV_per_atom": 0, "magnetic_order": "none"}, "notes_on_the_results": {"notes": ["A separate calculation of its harmonic spectrum, by frozen waves, found no imaginary mode at its own wavevectors."]}, "run_times": {"this_property": ["r²SCAN relaxation in a fixed cell, 5 runs (21 atoms, 160 k-points): from 9 s (1 step) to 15 s (3 steps) on 16 vCPUs (AMD EPYC), summing to 59 s.", "r²SCAN DFPT Γ-point phonons with their ground state, 3 runs (21 atoms, 54 k-points): 24 to 74 s each on 16 vCPUs, summing to 2.4 min.", "Together these used 54 vCPU-minutes."]}}